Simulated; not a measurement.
{"material": "amorphous SiO₂/largely crystalline HfO₂ with an oxide layer of 75% Te and 25% La", "family": "dipole layers between amorphous silica and largely crystalline hafnia", "design": {"dopant": "Te", "codopant": "La", "share": 25}, "added_cations_1e14_per_cm2": {"La": 1.81, "Te": 5.44}, "method": "Learned potentials made this structure. NEP89 quenched the two films, and PET-MAD relaxed them, and then, with every mass set to 25 u, melted the middle of the stack at 5000 K, held it at 3200 K for 4.5 ps, cooled it to 1400 K in 9 ps and then to 100 K, and relaxed it. r²SCAN at 500 eV (PAW, Γ point, dipole correction) then relaxed it for up to 12 steps, towards 0.12 eV/Å. Atoms tagged 0 stayed where the potentials put them, and those tagged 2 moved as one body. The undoped stacks' and crystalline oxides' values were calculated beforehand in the DFT code, with the same PAW files. A threshold shift is the vacuum step of a blank, which is the same stack with a layer of HfO₂, less this stack's.", "check_against_measurements": "This method missed its check: for six elements, differences between mean shifts were 0.32 V off, where 0.25 was allowed and predicting no change gives 0.44. That supports a large change's direction, and not its size. The other quantities are unchecked. No measured shift was compared for Te.", "limits": "There is no silicon channel, gate metal or fixed charge, and the layer was put at the interface by hand. The potentials have no explicit long-range electrostatics. PET-MAD's energies favour large dipoles more than r²SCAN's do, so it probably exaggerates differences between layers. The slab's free faces can set its gap. The melt's height is fixed by an assumed volume for each oxide, which the added thickness mostly repeats.", "note": "This is one small glass. Its step scatters from glass to glass by 0.6 to 1.2 V, depending on the layer, so only the mean of many is a prediction. A state's shares are as the DFT code divides it among the atoms, and another division would give other shares.", "zero_of_the_shifts": "The blank only adds HfO₂ to HfO₂, which should shift nothing, yet its vacuum step lies 0.26 ± 0.05 V from that of the stack with no layer, for an unknown cause. So the zero of these shifts is unsure by about that much, and those from the blank were mostly more negative than the measured ones.", "threshold_shift_of_all_cells_V": {"mean": -0.716, "standard_error": 0.081, "cells": 128, "mean_from_the_stack_with_no_layer": -0.451}, "r2SCAN": {"vacuum_step_hafnia_less_silica_eV": -0.578, "slab_gap_eV": 2.85, "highest_filled_state_shares": {"O": 0.93, "Si": 0.0, "Hf": 0.04, "Te": 0.03, "La": 0.0}, "lowest_empty_state_shares": {"O": 0.44, "Si": 0.03, "Hf": 0.0, "Te": 0.53, "La": 0.0}, "threshold_shift_V": -0.883, "largest_force_left_eV_per_angstrom": 0.097, "dopants": {"La": {"effective_coordination_number": 5.54, "oxygen_bond_angstrom": 2.458, "share_of_its_oxygens_on_Si": 0.0, "share_of_its_oxygens_on_Hf": 0.75}, "Te": {"effective_coordination_number": 3.21, "oxygen_bond_angstrom": 1.921, "share_of_its_oxygens_on_Si": 0.37, "share_of_its_oxygens_on_Hf": 0.37}}, "Si_O_Si_bridges": 44, "oxygens_on_one_Si": 8, "O_O_bonds": 0}, "structure_from_the_learned_potentials": {"cell_angstrom": [10.5, 10.5, 30.0], "elements": "O Si O O O O O O O O O O O Si Si Si O O Si Si O O O O Si Si O Si Si O Si O Si O O O O Si O Si Si O O O Si O O O O O Si O O O O O O O Si O Si O Si O O Si Si Si Si O O O Hf O O Hf Hf O O O O O O O O O O O O Hf O O O Hf O Hf O O O O O O Hf O Hf O O Hf Hf Hf O O Hf O O O Hf Hf O O O O Hf O Hf Hf O Hf O Hf O Hf O O Hf Hf O O O Hf O O O Hf O O O O Te O O O Te Te Te Te O La O O O O O La Te O O", "tags": "01100111000100001100110111110001100100111000001010010110000111100011001111121122222111212221111211212221112211212222112211212122112221122211121211111111111111111111111", "positions_angstrom": [[9.02, 7.674, 6.1], [9.971, 8.312, 11.206], [3.333, 6.426, 10.826], [6.569, 7.898, 8.71], [5.704, 0.952, 7.752], [2.729, 8.602, 12.586], [0.135, 7.554, 17.505], [2.511, 1.748, 9.741], [7.184, 9.766, 6.162], [5.627, 4.313, 5.534], [6.888, 3.154, 7.418], [0.944, 2.831, 11.508], [9.786, 10.264, 6.06], [10.114, 6.482, 6.438], [3.222, 9.884, 6.38], [6.782, 3.162, 5.79], [9.576, 8.2, 12.876], [2.575, 6.279, 14.082], [4.653, 4.762, 6.8], [9.652, 3.538, 6.074], [5.836, 6.384, 10.469], [0.761, 7.494, 10.659], [3.261, 10.345, 7.932], [5.604, 2.876, 9.782], [4.752, 6.022, 11.571], [1.954, 6.566, 9.948], [2.349, 9.706, 10.144], [0.099, 4.45, 14.051], [9.175, 4.836, 8.696], [6.327, 1.685, 5.3], [5.993, 0.391, 6.228], [6.969, 10.121, 10.135], [3.075, 9.824, 11.601], [0.166, 2.249, 5.933], [3.303, 5.57, 6.375], [0.085, 5.002, 12.508], [5.41, 5.811, 7.765], [2.508, 6.942, 6.792], [4.712, 10.025, 11.545], [5.202, 2.979, 11.346], [7.7, 8.844, 9.383], [2.224, 7.022, 8.384], [3.272, 8.268, 6.3], [9.987, 6.098, 8.03], [8.67, 9.215, 6.59], [1.891, 0.118, 5.759], [8.603, 7.942, 10.416], [4.352, 3.371, 7.636], [6.12, 1.713, 11.887], [10.084, 5.055, 5.628], [0.534, 0.724, 6.462], [9.557, 4.25, 10.162], [1.067, 7.062, 6.08], [1.248, 9.98, 15.506], [5.302, 4.494, 11.941], [8.748, 9.251, 8.212], [8.274, 3.358, 5.218], [9.363, 3.619, 7.658], [5.638, 2.512, 8.225], [3.656, 2.774, 11.752], [6.245, 0.103, 11.52], [4.795, 6.965, 12.897], [0.374, 4.297, 11.083], [4.597, 10.316, 5.66], [0.81, 0.624, 8.092], [6.348, 6.304, 8.965], [2.314, 2.027, 11.328], [3.426, 7.536, 13.651], [2.168, 0.381, 8.982], [7.698, 5.417, 8.96], [8.01, 2.44, 16.598], [1.426, 5.04, 10.096], [0.339, 7.649, 19.526], [1.555, 3.759, 14.446], [7.317, 8.805, 21.095], [2.006, 0.779, 24.349], [2.08, 10.189, 20.564], [9.234, 6.524, 20.048], [3.755, 7.178, 24.78], [3.755, 9.985, 24.721], [7.254, 9.987, 24.729], [7.257, 1.928, 24.779], [3.755, 4.736, 24.726], [5.572, 2.922, 18.876], [1.469, 0.956, 18.274], [2.241, 3.127, 19.283], [8.995, 4.782, 22.773], [6.855, 0.196, 17.551], [9.004, 7.503, 22.965], [9.004, 0.781, 24.351], [5.504, 10.03, 22.768], [7.178, 3.516, 21.229], [5.564, 6.206, 17.099], [5.445, 9.924, 20.587], [1.433, 6.005, 19.369], [2.006, 6.03, 24.353], [5.56, 8.469, 19.218], [3.233, 2.879, 16.469], [8.994, 10.031, 22.767], [3.732, 0.006, 16.923], [7.253, 4.738, 24.734], [5.504, 4.782, 22.772], [5.506, 0.78, 24.353], [0.256, 3.714, 17.589], [5.462, 4.281, 20.393], [3.713, 8.975, 21.204], [3.755, 1.926, 24.779], [0.256, 3.366, 23.253], [0.214, 2.453, 19.118], [2.239, 4.611, 20.587], [2.003, 4.778, 22.771], [8.504, 5.5, 17.237], [3.757, 8.616, 23.25], [2.006, 2.251, 22.962], [5.505, 7.503, 22.968], [2.003, 10.026, 22.766], [7.441, 7.607, 19.363], [8.726, 4.696, 20.647], [0.253, 9.985, 24.719], [0.256, 7.178, 24.779], [3.875, 0.625, 19.834], [0.314, 8.879, 21.164], [0.256, 8.615, 23.249], [0.348, 0.917, 20.739], [7.255, 3.371, 23.256], [9.042, 10.383, 20.607], [7.257, 7.179, 24.782], [3.756, 3.367, 23.253], [0.217, 3.826, 20.929], [7.374, 1.969, 18.525], [0.257, 1.926, 24.778], [9.004, 6.032, 24.356], [5.508, 2.253, 22.967], [6.871, 5.755, 19.988], [0.097, 5.551, 17.002], [5.506, 6.031, 24.357], [9.005, 2.255, 22.965], [0.254, 4.736, 24.724], [10.295, 5.641, 15.072], [3.277, 1.772, 18.15], [3.815, 3.452, 21.232], [2.005, 7.5, 22.964], [6.791, 4.474, 15.106], [7.255, 8.62, 23.253], [7.273, 9.987, 12.669], [9.47, 3.276, 14.219], [9.278, 0.954, 18.705], [8.384, 9.876, 15.164], [7.21, 6.395, 16.188], [9.138, 8.96, 19.205], [7.136, 0.734, 20.237], [2.297, 5.566, 16.707], [6.478, 9.937, 15.884], [3.099, 4.511, 15.35], [7.615, 2.836, 14.824], [9.152, 10.077, 13.137], [1.981, 8.83, 19.121], [3.688, 7.182, 18.28], [2.341, 0.659, 12.213], [3.967, 5.631, 19.925], [10.01, 9.962, 11.27], [5.896, 0.955, 15.002], [3.753, 8.54, 14.954], [9.981, 9.811, 17.077], [3.033, 10.396, 15.18], [7.627, 7.979, 17.343], [8.743, 3.332, 19.222]]}, "structure_after_r2SCAN": {"cell_angstrom": [10.5, 10.5, 30.0], "elements": "O Si O O O O O O O O O O O Si Si Si O O Si Si O O O O Si Si O Si Si O Si O Si O O O O Si O Si Si O O O Si O O O O O Si O O O O O O O Si O Si O Si O O Si Si Si Si O O O Hf O O Hf Hf O O O O O O O O O O O O Hf O O O Hf O Hf O O O O O O Hf O Hf O O Hf Hf Hf O O Hf O O O Hf Hf O O O O Hf O Hf Hf O Hf O Hf O Hf O O Hf Hf O O O Hf O O O Hf O O O O Te O O O Te Te Te Te O La O O O O O La Te O O", "tags": "01100111000100001100110111110001100100111000001010010110000111100011001111121122222111212221111211212221112211212222112211212122112221122211121211111111111111111111111", "positions_angstrom": [[9.02, 7.674, 6.1], [9.998, 8.307, 11.17], [3.334, 6.38, 10.826], [6.569, 7.898, 8.71], [5.704, 0.952, 7.752], [2.764, 8.589, 12.549], [0.275, 7.498, 17.342], [2.554, 1.741, 9.723], [7.184, 9.766, 6.162], [5.627, 4.313, 5.534], [6.888, 3.154, 7.418], [0.948, 2.794, 11.448], [9.786, 10.264, 6.06], [10.114, 6.482, 6.438], [3.222, 9.884, 6.38], [6.782, 3.162, 5.79], [9.644, 8.233, 12.84], [2.641, 6.286, 14.042], [4.653, 4.762, 6.8], [9.652, 3.538, 6.074], [5.833, 6.362, 10.457], [0.773, 7.456, 10.633], [3.261, 10.345, 7.932], [5.606, 2.875, 9.777], [4.761, 6.0, 11.566], [1.967, 6.536, 9.938], [2.352, 9.698, 10.125], [0.216, 4.424, 13.96], [9.175, 4.836, 8.696], [6.327, 1.685, 5.3], [5.993, 0.391, 6.228], [6.982, 10.122, 10.111], [3.096, 9.814, 11.572], [0.166, 2.249, 5.933], [3.303, 5.57, 6.375], [0.184, 5.009, 12.431], [5.41, 5.811, 7.765], [2.508, 6.942, 6.792], [4.732, 10.02, 11.524], [5.21, 2.968, 11.346], [7.71, 8.833, 9.389], [2.224, 7.022, 8.384], [3.272, 8.268, 6.3], [9.987, 6.098, 8.03], [8.67, 9.215, 6.59], [1.891, 0.118, 5.759], [8.613, 7.918, 10.404], [4.352, 3.371, 7.636], [6.125, 1.7, 11.868], [10.084, 5.055, 5.628], [0.534, 0.724, 6.462], [9.567, 4.24, 10.148], [1.067, 7.062, 6.08], [1.471, 10.015, 15.324], [5.316, 4.48, 11.939], [8.748, 9.251, 8.212], [8.274, 3.358, 5.218], [9.363, 3.619, 7.658], [5.638, 2.512, 8.225], [3.661, 2.777, 11.743], [6.27, 0.092, 11.51], [4.848, 6.975, 12.857], [0.414, 4.27, 11.024], [4.597, 10.316, 5.66], [0.81, 0.624, 8.092], [6.348, 6.304, 8.965], [2.333, 2.013, 11.311], [3.484, 7.543, 13.615], [2.168, 0.381, 8.982], [7.698, 5.417, 8.96], [8.115, 2.393, 16.43], [1.448, 4.999, 10.013], [0.473, 7.591, 19.362], [1.666, 3.726, 14.333], [7.457, 8.722, 20.918], [2.154, 0.697, 24.172], [2.224, 10.123, 20.403], [9.384, 6.412, 19.788], [3.903, 7.096, 24.604], [3.902, 9.903, 24.545], [7.401, 9.905, 24.552], [7.404, 1.846, 24.603], [3.903, 4.653, 24.55], [5.692, 2.824, 18.706], [1.617, 0.933, 18.084], [2.381, 3.085, 19.114], [9.143, 4.7, 22.596], [7.028, 0.103, 17.41], [9.152, 7.421, 22.789], [9.152, 0.699, 24.175], [5.652, 9.948, 22.591], [7.32, 3.425, 21.048], [5.656, 6.118, 16.899], [5.582, 9.84, 20.412], [1.608, 5.98, 19.246], [2.153, 5.948, 24.177], [5.698, 8.391, 19.043], [3.371, 2.819, 16.307], [9.142, 9.949, 22.591], [3.901, -0.002, 16.806], [7.401, 4.656, 24.558], [5.652, 4.7, 22.596], [5.654, 0.698, 24.176], [0.38, 3.643, 17.409], [5.611, 4.201, 20.232], [3.85, 8.884, 21.012], [3.903, 1.844, 24.602], [0.404, 3.284, 23.077], [0.357, 2.412, 18.957], [2.396, 4.551, 20.429], [2.151, 4.695, 22.594], [8.58, 5.398, 17.052], [3.905, 8.534, 23.074], [2.154, 2.169, 22.785], [5.653, 7.421, 22.791], [2.15, 9.944, 22.589], [7.585, 7.529, 19.196], [8.862, 4.62, 20.48], [0.401, 9.903, 24.542], [0.404, 7.096, 24.602], [4.008, 0.557, 19.682], [0.464, 8.797, 20.997], [0.404, 8.533, 23.073], [0.496, 0.843, 20.567], [7.403, 3.289, 23.08], [9.182, 10.31, 20.441], [7.404, 7.097, 24.605], [3.904, 3.285, 23.076], [0.36, 3.767, 20.747], [7.516, 1.892, 18.361], [0.405, 1.844, 24.602], [9.152, 5.95, 24.18], [5.655, 2.171, 22.791], [7.017, 5.685, 19.842], [0.171, 5.494, 16.886], [5.654, 5.949, 24.18], [9.153, 2.173, 22.788], [0.402, 4.654, 24.548], [10.407, 5.621, 14.961], [3.444, 1.742, 18.013], [3.965, 3.373, 21.057], [2.153, 7.418, 22.787], [6.911, 4.406, 14.912], [7.403, 8.538, 23.077], [7.328, 9.974, 12.621], [9.583, 3.25, 14.101], [9.424, 0.897, 18.549], [8.574, 9.843, 15.053], [7.3, 6.31, 16.008], [9.28, 8.894, 19.037], [7.277, 0.656, 20.07], [2.404, 5.472, 16.61], [6.663, 9.828, 15.767], [3.209, 4.463, 15.243], [7.747, 2.783, 14.662], [9.215, 10.098, 13.069], [2.073, 8.817, 18.91], [3.804, 7.112, 18.137], [2.357, 0.645, 12.185], [4.123, 5.541, 19.749], [10.036, 9.949, 11.167], [6.036, 0.813, 14.883], [3.885, 8.559, 14.877], [10.297, 9.813, 16.96], [3.252, 10.436, 15.058], [7.725, 7.854, 17.177], [8.88, 3.262, 19.054]]}, "run_times": ["melt and quench of 2 cells with the learned potential PET-MAD, 64 runs (167 atoms): 2,096 to 5,328 s each on 4 vCPUs (AMD EPYC, Intel Xeon).", "r²SCAN relaxation, 128 runs (167 atoms): 142 to 1,165 s each on 16 vCPUs (AMD EPYC, Intel Xeon).", "HSE06 single point, 4 runs (167 atoms): 651 to 1,505 s each on 16 vCPUs (AMD EPYC, Intel Xeon)."]}